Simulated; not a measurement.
{"fragment": "Ru(PhEt)(chd)", "formula": "RuC14H18", "abbreviations": {"PhEt": "ethylbenzene, C8H10", "chd": "1,3-cyclohexadiene, C6H8"}, "face": "Ru(10-11)", "about": "Part of a network of reactions for the thermal atomic layer deposition of Ru on itself. The slab was cut from the crystal at rev-vdW-DF2's lattice (a = 2.711, c = 4.276 Å), and is 6.5 Å thick, with its lowest 50% of atoms held. In rev-vdW-DF2 its surface energy is 10% above that of the lowest face that was tried, (0001). In rev-vdW-DF2's tests of this slab with Cl, CO and an adatom, a finer k-mesh than the energies' moved an energy of adsorption by up to 0.02 eV (1.0%), a wider cell (where the site was the same) by 0.008 eV (0.4%), and more held layers by 0.09 eV (4.8%), where the percentages are of those energies' mean size.", "method": "Plane-wave PAW DFT. rev-vdW-DF2 made the structures and vibrations, from starts that learned potentials proposed, and r²SCAN+rVV10, optB88-vdW and RPBE are single points on those structures. optB88-vdW is close kin to rev-vdW-DF2, so their agreement shows little, and RPBE has no dispersion, so it binds large fragments too weakly. A star marks what is adsorbed. Each fragment is alone in its cell on a clean face, where a film that grows is crowded and rough. Energies are electronic, with no zero-point energy unless they say so. The slab is Ru96, with its lowest 48 atoms held, in a cell of 1.59 nm² by 27.5 Å, with a dipole correction. Its k-mesh is 2×2 shifted for structures and 2×2 shifted for energies, which are extrapolated from a Gaussian smearing of 0.2 eV. Each energy had a search for lower electronic states. rev-vdW-DF2's also tested for a magnet, and the other methods have spin only where it found one. Free molecules and solids were relaxed in rev-vdW-DF2 too, in cells and meshes of their own, and each method has one cutoff for them and the slab. Atoms count as bonded within 1.22 times the sum of their covalent radii plus 0.1 Å, and hollows of different stacking aren't told apart. Wavenumbers are with the slab held still, so by the reduced mass the stretch of a bond to one of its atoms is too low, by up to about half where that atom is much the lighter.", "search": "The learned potential PET-MAD relaxed 112 starts, which were made by bringing the free molecule down onto the face, so a form that lies behind a barrier isn't among them. It then tried 96 changes to the lowest. Another learned potential relaxed 144 more starts. DFT relaxed 4 of the proposed structures. Its metal stayed off the slab. ", "known_errors": ["Against 9 binding energies of H, O and small molecules on Ru, Rh and Ir, derived from measurements, the mean absolute error was 0.33 eV (29% of the mean size) in rev-vdW-DF2, 0.49 (43%) in r²SCAN+rVV10, 0.33 (29%) in optB88-vdW and 0.29 (25%) in RPBE. In rev-vdW-DF2, all of them were too strong. RPBE's error is mostly that of NH₃ and two alkanes, which it binds too weakly or not at all. In rev-vdW-DF2, 7 differences between them of over 0.2 eV (0.61 on average) were 25% off, and 100% had the right sign. So rev-vdW-DF2 missed our pass mark (0.2 eV and 25%, with differences under 50% off and 85% right in sign). Trends between faces are barely tested. No measured case had a halogen, a precursor or a large ligand, or was on Mo or a compound.", "In all 26 whole reactions that were checked against tabulated enthalpies (of metal halides, carbonyls and RuO₄), all four methods put the way from the gaseous precursor to the film too far uphill, by a mean 1.6 to 1.9 eV a molecule (47% to 57% of the mean size). Their spread doesn't show this error, and how it's shared among the steps is unknown.", "A random 75 early fragments were searched again, about three times as hard and from another seed. In rev-vdW-DF2 that found a state over 0.1 eV lower (3% of a mean formation energy) in 6 of them, by at most 0.8 eV. The larger ones among them had had about 50 to 65 starts on PET-MAD, where later ones have 112."], "adsorption_energy_eV": {"reaction": "Ru(PhEt)(chd)(g) → Ru(PhEt)(chd)*", "rev-vdW-DF2": -2.16, "r²SCAN+rVV10": -2.58, "optB88-vdW": -2.11, "RPBE": -0.05, "range": "2.53 eV, 147% of their mean size (0.47 eV without RPBE)", "signs": "agree"}, "formation_energy_eV": {"reaction": "Ru(solid) + 14 CH4(g) → Ru(PhEt)(chd)* + 19 H2(g)", "rev-vdW-DF2": 12.69, "r²SCAN+rVV10": 14.09, "optB88-vdW": 12.7, "RPBE": 16.82, "range": "4.13 eV, 29% of their mean size (1.40 eV without RPBE)", "signs": "agree"}, "desorption": {"about": "Whole, by detailed balance with an ideal gas, assuming that every collision sticks with no barrier, on 15 sites a nm². It may react sooner. The adsorbate's atoms vibrate harmonically on a rigid slab, with imaginary modes and those under 50 cm⁻¹ raised to that, which understates the entropy of what is loosely bound.", "°C": [200, 300, 400], "rev-vdW-DF2_zero_point_change_on_adsorbing_eV": -0.08, "free_energy_of_adsorption_at_10_Pa_eV": {"rev-vdW-DF2": [-0.78, -0.49, -0.2], "r²SCAN+rVV10": [-1.19, -0.9, -0.61], "optB88-vdW": [-0.73, -0.43, -0.14]}, "log10_rate_constant_per_s": {"rev-vdW-DF2": [-4.6, -0.6, 2.1], "r²SCAN+rVV10": [-9.0, -4.3, -1.0], "optB88-vdW": [-4.0, -0.2, 2.5], "range": [5.0, 4.1, 3.5]}, "unbound_at_this_structure_or_too_weakly_bound_for_a_rate_in": ["RPBE"]}, "in_rev-vdW-DF2": {"bonded": "C to 1 Ru (×5)", "bonds_to_the_slab_Å": {"C10–Ru(s)": [2.25], "C12–Ru(s)": [2.27], "C14–Ru(s)": [2.2], "C16–Ru(s)": [2.25], "C18–Ru(s)": [2.25]}, "own_bonds_Å": {"C2–C6": 1.52, "Ru1–C9": 2.12, "C6–C9": 1.5, "Ru1–C10": 2.32, "C9–C10": 1.46, "Ru1–C12": 2.3, "C10–C12": 1.48, "Ru1–C14": 2.33, "C12–C14": 1.48, "Ru1–C16": 2.29, "C14–C16": 1.48, "Ru1–C18": 2.32, "C9–C18": 1.46, "C16–C18": 1.48, "Ru1–C20": 2.13, "Ru1–C22": 2.12, "C20–C22": 1.43, "Ru1–C24": 2.14, "C22–C24": 1.43, "C24–C26": 1.52, "C26–C29": 1.54, "Ru1–C32": 2.14, "C20–C32": 1.43, "C29–C32": 1.52}, "bader_charge_e": -0.12, "bader_charges_e": {"Ru1": 0.67, "C2": 0.02, "C6": 0.04, "C9": -0.05, "C10": -0.17, "C12": -0.2, "C14": -0.19, "C16": -0.2, "C18": -0.17, "C20": -0.1, "C22": -0.1, "C24": -0.11, "C26": 0.05, "C29": 0.05, "C32": -0.11}, "work_function_eV": {"clean": 5.2, "with_it": 4.03}, "d_band_centre_of_the_bonded_atoms_when_clean_eV": -1.37, "largest_move_of_a_slab_atom_Å": 0.15, "wavenumbers_cm-1": "36 44 57 64 69 87 95 115 121 141 165 206 214 248 288 325 334 373 389 394 400 436 447 473 501 515 532 545 569 611 663 713 751 781 806 818 823 827 845 850 857 863 869 892 917 917 945 961 983 993 1004 1041 1048 1052 1059 1082 1097 1125 1138 1165 1222 1225 1237 1241 1249 1283 1299 1312 1320 1330 1348 1362 1381 1384 1397 1414 1416 1440 1442 1450 1451 2767 2897 2910 2927 2940 2952 2964 2972 2990 3012 3027 3028 3030 3035 3060 3065 3081 3086", "poses_and_their_eV_above_it_on_the_structures_mesh": [["C to 1 Ru (×5)", 0.0], ["C to 1 Ru (×3); C to 2 Ru (×2)", 0.12], ["C to 1 Ru (×3); C to 2 Ru (×2)", 0.2], ["C to 1 Ru (×5)", 0.2]], "structure_Å": "Ru1 0.00 0.00 3.95; C2 2.02 -3.41 3.68; H3 2.91 -3.97 4.02; H4 1.32 -3.35 4.53; H5 1.55 -4.01 2.89; C6 2.43 -2.04 3.17; H7 3.03 -1.50 3.92; H8 3.10 -2.17 2.29; C9 1.31 -1.14 2.73; C10 0.01 -1.67 2.33; H11 -0.26 -2.67 2.67; C12 -1.09 -0.72 2.06; H13 -2.12 -1.05 2.26; C14 -0.85 0.73 1.91; H15 -1.66 1.42 2.20; C16 0.55 1.19 2.07; H17 0.72 2.25 2.28; C18 1.64 0.23 2.33; H19 2.60 0.63 2.68; C20 -0.06 -0.89 5.88; H21 0.24 -1.93 6.04; C22 0.90 0.16 5.86; H23 1.96 -0.04 6.01; C24 0.38 1.44 5.48; H25 1.12 2.23 5.27; C26 -0.96 1.92 6.01; H27 -1.30 2.77 5.40; H28 -0.82 2.32 7.03; C29 -2.00 0.78 5.99; H30 -2.43 0.63 7.00; H31 -2.85 1.05 5.34; C32 -1.39 -0.52 5.50; H33 -2.10 -1.33 5.31; Ru(s) -0.32 -1.59 0.11; Ru(s) -1.16 0.96 -0.26; Ru(s) 1.50 0.59 0.11"}, "run_times": ["a search for a fragment's poses with the learned potential PET-MAD (129 atoms): 984 s on 16 vCPUs (AMD EPYC).", "relaxations with a learned potential, and not DFT (129 atoms): 38 s on one shared H100.", "rev-vdW-DF2 relaxation of a slab, 6 runs (96 to 129 atoms): 107 to 1,933 s each on 16 vCPUs (AMD EPYC, Intel Xeon).", "rev-vdW-DF2 single point on a slab, with a search for lower electronic states, 3 runs (96 to 129 atoms): 41 to 767 s each on 16 vCPUs (AMD EPYC, Intel Xeon).", "r²SCAN+rVV10 single point on a slab, with a search for lower electronic states, 2 runs (96 to 129 atoms): 284 to 451 s each on 16 vCPUs (AMD EPYC, Intel Xeon).", "optB88-vdW single point on a slab, with a search for lower electronic states, 2 runs (96 to 129 atoms): 58 to 71 s each on 16 vCPUs (AMD EPYC).", "RPBE single point on a slab, with a search for lower electronic states, 2 runs (96 to 129 atoms): 48 to 63 s each on 16 vCPUs (AMD EPYC).", "rev-vdW-DF2 force constants of an adsorbate by finite differences in the DFT code, 6 runs (129 atoms): 1,098 to 3,761 s each on 16 vCPUs (AMD EPYC, Intel Xeon)."]}